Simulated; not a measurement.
{"material": "amorphous SiO₂/largely crystalline HfO₂ with an oxide layer of 50% Ba and 50% Th", "family": "dipole layers between amorphous silica and largely crystalline hafnia", "design": {"dopant": "Ba", "codopant": "Th", "share": 50}, "added_cations_1e14_per_cm2": {"Ba": 3.63, "Th": 3.63}, "method": "Learned potentials made this structure. NEP89 quenched the two films, and PET-MAD relaxed them, and then, with every mass set to 25 u, melted the middle of the stack at 5000 K, held it at 3200 K for 4.5 ps, cooled it to 1400 K in 9 ps and then to 100 K, and relaxed it. r²SCAN at 500 eV (PAW, Γ point, dipole correction) then relaxed it for up to 12 steps, towards 0.12 eV/Å. Atoms tagged 0 stayed where the potentials put them, and those tagged 2 moved as one body. The undoped stacks' and crystalline oxides' values were calculated beforehand in the DFT code, with the same PAW files. A threshold shift is the vacuum step of a blank, which is the same stack with a layer of HfO₂, less this stack's.", "check_against_measurements": "This method missed its check: for six elements, differences between mean shifts were 0.32 V off, where 0.25 was allowed and predicting no change gives 0.44. That supports a large change's direction, and not its size. The other quantities are unchecked. No measured shift was compared for Ba. No measured shift was compared for Th.", "limits": "There is no silicon channel, gate metal or fixed charge, and the layer was put at the interface by hand. The potentials have no explicit long-range electrostatics. PET-MAD's energies favour large dipoles more than r²SCAN's do, so it probably exaggerates differences between layers. The slab's free faces can set its gap. The melt's height is fixed by an assumed volume for each oxide, which the added thickness mostly repeats.", "note": "This is one small glass. Its step scatters from glass to glass by 0.6 to 1.2 V, depending on the layer, so only the mean of many is a prediction. A state's shares are as the DFT code divides it among the atoms, and another division would give other shares.", "zero_of_the_shifts": "The blank only adds HfO₂ to HfO₂, which should shift nothing, yet its vacuum step lies 0.26 ± 0.05 V from that of the stack with no layer, for an unknown cause. So the zero of these shifts is unsure by about that much, and those from the blank were mostly more negative than the measured ones.", "threshold_shift_of_all_cells_V": {"mean": -1.018, "standard_error": 0.074, "cells": 128, "mean_from_the_stack_with_no_layer": -0.753}, "r2SCAN": {"vacuum_step_hafnia_less_silica_eV": 0.018, "slab_gap_eV": 4.043, "highest_filled_state_shares": {"O": 0.94, "Si": 0.02, "Hf": 0.0, "Ba": 0.03, "Th": 0.0}, "lowest_empty_state_shares": {"O": 0.7, "Si": 0.24, "Hf": 0.01, "Ba": 0.03, "Th": 0.01}, "threshold_shift_V": -0.934, "largest_force_left_eV_per_angstrom": 0.479, "dopants": {"Ba": {"effective_coordination_number": 5.36, "oxygen_bond_angstrom": 2.708, "share_of_its_oxygens_on_Si": 0.68, "share_of_its_oxygens_on_Hf": 0.42}, "Th": {"effective_coordination_number": 5.5, "oxygen_bond_angstrom": 2.332, "share_of_its_oxygens_on_Si": 0.29, "share_of_its_oxygens_on_Hf": 0.81}}, "Si_O_Si_bridges": 41, "oxygens_on_one_Si": 14, "O_O_bonds": 0}, "structure_from_the_learned_potentials": {"cell_angstrom": [10.5, 10.5, 30.0], "elements": "O O O O O O O O O O Si O O Si O Si O Si Si Si O O Si O Si Si O O O O O O O O O Si Si Si Si O O O O Si Si Si Si O O O O O O Si O Si Si Si O Si Si O O O Si O O O O O O O O O Hf O O Hf O O O O Hf Hf O Hf Hf O O O O O O O Hf Hf Hf O O O Hf O O O O Hf O O O O O Hf Hf O O O O Hf O O O Hf Hf O O Hf Hf O O O Hf O Hf O O Hf Hf O Hf O Hf O O O O O Ba O O Ba O Th O Th Th O O O O Th O Ba Ba O", "tags": "11111101011001100110110011000111111010000000110010101101010001010100000021221212222211112112111112211221111222121222221121212211222221111121221111111111111111111111", "positions_angstrom": [[3.349, 3.381, 11.125], [6.906, 6.527, 13.26], [8.482, 10.21, 10.684], [0.394, 10.112, 11.112], [9.841, 5.081, 11.482], [5.896, 0.003, 15.395], [4.453, 9.65, 7.044], [7.299, 8.895, 12.525], [8.537, 1.467, 6.596], [8.284, 7.032, 10.906], [3.399, 4.912, 11.692], [7.376, 3.233, 5.282], [0.946, 4.693, 7.284], [1.863, 10.333, 11.865], [2.591, 8.937, 12.092], [6.876, 3.673, 9.206], [5.668, 2.308, 6.808], [9.528, 10.272, 16.487], [2.055, 2.512, 10.672], [7.638, 4.477, 6.324], [7.561, 4.622, 10.319], [6.96, 2.134, 9.72], [7.037, 1.801, 6.068], [3.736, 7.984, 9.103], [7.187, 0.747, 14.774], [9.911, 10.139, 9.859], [4.227, 7.091, 6.696], [0.634, 2.072, 6.876], [2.06, 8.692, 7.178], [5.94, 0.109, 10.902], [2.502, 0.981, 10.875], [3.817, 5.801, 10.404], [8.585, 10.492, 15.146], [0.827, 2.916, 11.663], [0.368, 4.175, 13.898], [10.15, 5.696, 7.308], [7.039, 7.39, 11.932], [1.544, 3.213, 7.614], [5.978, 0.838, 9.455], [6.539, 0.26, 5.691], [0.088, 8.867, 9.01], [5.784, 6.479, 8.673], [7.687, 3.846, 7.822], [4.573, 2.698, 7.933], [0.241, 7.248, 18.655], [4.747, 6.955, 9.835], [0.469, 8.68, 7.428], [9.09, 5.178, 6.183], [5.648, 7.517, 11.074], [5.279, 3.87, 8.848], [8.256, 1.987, 18.972], [10.352, 9.984, 6.652], [1.366, 0.373, 13.282], [7.287, 10.34, 11.787], [9.738, 0.863, 8.783], [0.569, 4.378, 12.325], [5.798, 6.813, 7.066], [8.877, 5.632, 10.304], [4.536, 1.378, 8.889], [9.944, 0.983, 7.182], [3.575, 8.362, 7.514], [4.378, 5.105, 12.916], [6.461, 5.6, 6.237], [6.799, 4.885, 15.916], [6.073, 9.755, 6.907], [7.244, 2.25, 15.352], [9.519, 5.755, 8.801], [6.605, 8.215, 6.755], [3.15, 3.108, 7.273], [6.627, 10.364, 8.323], [1.504, 2.949, 9.201], [10.481, 7.232, 6.911], [4.67, 1.461, 22.9], [1.637, 6.977, 14.916], [1.168, 8.182, 24.29], [1.165, 9.436, 22.707], [2.075, 4.079, 16.335], [6.416, 5.597, 23.189], [4.791, 4.674, 18.228], [1.17, 6.71, 22.902], [6.416, 4.223, 24.66], [8.164, 9.438, 22.707], [9.917, 5.599, 23.19], [4.669, 2.93, 24.291], [4.818, 6.71, 19.907], [9.991, 2.795, 18.238], [0.479, 5.271, 15.651], [8.137, 4.56, 18.988], [8.167, 6.713, 22.9], [10.468, 6.809, 17.114], [0.212, 9.399, 15.82], [1.17, 4.184, 22.71], [3.078, 6.937, 17.28], [6.672, 5.34, 21.097], [1.825, 8.234, 16.461], [1.0, 4.518, 20.547], [3.195, 3.323, 17.818], [2.919, 1.783, 24.717], [2.917, 4.224, 24.668], [9.628, 5.407, 21.068], [8.123, 3.534, 20.677], [9.913, 1.784, 24.717], [2.919, 7.034, 24.718], [10.058, 2.978, 20.428], [4.823, 9.039, 18.598], [4.915, 7.013, 17.858], [6.112, 2.955, 20.409], [6.417, 9.474, 24.665], [8.168, 1.466, 22.891], [4.668, 6.712, 22.898], [1.122, 8.631, 18.41], [9.915, 0.348, 23.19], [4.722, 1.431, 20.036], [6.416, 7.032, 24.716], [9.917, 7.034, 24.716], [4.673, 9.437, 22.705], [4.664, 4.185, 22.709], [2.917, 0.348, 23.19], [2.872, 8.398, 20.745], [9.888, 0.082, 20.935], [1.166, 1.461, 22.907], [4.722, 4.721, 20.488], [4.669, 8.182, 24.289], [3.122, 9.703, 16.065], [2.918, 9.475, 24.658], [8.167, 2.932, 24.286], [4.828, 8.589, 20.666], [6.066, 0.111, 20.977], [8.167, 4.19, 22.704], [6.422, 1.781, 24.714], [8.166, 8.182, 24.291], [9.916, 4.226, 24.661], [6.42, 0.345, 23.189], [8.599, 9.6, 17.614], [5.61, 7.565, 16.034], [4.626, 0.176, 17.059], [7.932, 6.529, 19.932], [1.034, 6.09, 19.378], [1.167, 2.934, 24.294], [6.94, 8.18, 20.514], [2.918, 5.596, 23.194], [9.912, 9.475, 24.662], [2.873, 5.255, 21.146], [10.252, 1.122, 17.115], [9.416, 6.315, 14.735], [5.946, 1.007, 18.417], [4.142, 7.679, 13.765], [1.345, 3.384, 18.808], [9.49, 7.798, 19.554], [6.626, 3.982, 13.414], [7.262, 0.871, 13.071], [6.675, 3.246, 17.37], [9.724, 4.018, 16.74], [7.702, 6.9, 15.889], [1.478, 9.918, 20.263], [4.508, 2.314, 16.585], [1.85, 5.35, 12.043], [3.189, 0.518, 21.084], [7.092, 6.792, 18.13], [8.016, 10.101, 19.765], [3.255, 1.084, 18.398], [0.03, 8.291, 13.277], [1.657, 1.607, 15.197], [3.629, 3.128, 19.905]]}, "structure_after_r2SCAN": {"cell_angstrom": [10.5, 10.5, 30.0], "elements": "O O O O O O O O O O Si O O Si O Si O Si Si Si O O Si O Si Si O O O O O O O O O Si Si Si Si O O O O Si Si Si Si O O O O O O Si O Si Si Si O Si Si O O O Si O O O O O O O O O Hf O O Hf O O O O Hf Hf O Hf Hf O O O O O O O Hf Hf Hf O O O Hf O O O O Hf O O O O O Hf Hf O O O O Hf O O O Hf Hf O O Hf Hf O O O Hf O Hf O O Hf Hf O Hf O Hf O O O O O Ba O O Ba O Th O Th Th O O O O Th O Ba Ba O", "tags": "11111101011001100110110011000111111010000000110010101101010001010100000021221212222211112112111112211221111222121222221121212211222221111121221111111111111111111111", "positions_angstrom": [[3.379, 3.216, 11.064], [6.861, 6.537, 13.195], [8.44, 10.141, 10.56], [0.325, 10.191, 11.198], [9.864, 4.927, 11.356], [6.027, -0.083, 15.125], [4.453, 9.65, 7.044], [7.293, 8.88, 12.441], [8.537, 1.467, 6.596], [8.321, 6.988, 10.913], [3.403, 4.772, 11.599], [7.376, 3.233, 5.282], [0.946, 4.693, 7.284], [1.974, 10.104, 11.601], [2.359, 8.556, 11.55], [6.876, 3.673, 9.206], [5.668, 2.308, 6.808], [9.548, 10.027, 16.179], [2.102, 2.331, 10.58], [7.638, 4.477, 6.324], [7.53, 4.634, 10.31], [6.968, 2.131, 9.714], [7.037, 1.801, 6.068], [3.736, 7.984, 9.103], [7.269, 0.764, 14.564], [9.919, 10.143, 9.87], [4.227, 7.091, 6.696], [0.634, 2.072, 6.876], [2.06, 8.692, 7.178], [5.91, 0.063, 10.863], [2.466, 0.771, 10.51], [3.769, 5.715, 10.317], [8.756, 10.672, 14.884], [0.875, 2.67, 11.62], [0.245, 3.933, 13.729], [10.15, 5.696, 7.308], [7.023, 7.377, 11.88], [1.544, 3.213, 7.614], [5.978, 0.838, 9.455], [6.539, 0.26, 5.691], [0.088, 8.867, 9.01], [5.784, 6.479, 8.673], [7.687, 3.846, 7.822], [4.573, 2.698, 7.933], [0.058, 7.145, 18.308], [4.7, 6.903, 9.814], [0.469, 8.68, 7.428], [9.09, 5.178, 6.183], [5.625, 7.471, 11.03], [5.279, 3.87, 8.848], [8.225, 1.915, 18.61], [10.352, 9.984, 6.652], [2.166, 0.157, 13.06], [7.295, 10.31, 11.694], [9.738, 0.863, 8.783], [0.56, 4.164, 12.191], [5.798, 6.813, 7.066], [8.871, 5.586, 10.28], [4.536, 1.378, 8.889], [9.944, 0.983, 7.182], [3.575, 8.362, 7.514], [4.381, 5.034, 12.798], [6.461, 5.6, 6.237], [6.9, 4.912, 15.715], [6.073, 9.755, 6.907], [7.254, 2.263, 15.117], [9.519, 5.755, 8.801], [6.605, 8.215, 6.755], [3.15, 3.108, 7.273], [6.627, 10.364, 8.323], [1.504, 2.949, 9.201], [10.481, 7.232, 6.911], [4.575, 1.384, 22.524], [1.568, 6.746, 14.698], [1.073, 8.105, 23.913], [1.07, 9.359, 22.33], [1.976, 3.844, 15.973], [6.321, 5.52, 22.813], [4.716, 4.627, 17.858], [1.075, 6.633, 22.526], [6.321, 4.146, 24.283], [8.069, 9.361, 22.33], [9.822, 5.522, 22.813], [4.574, 2.853, 23.915], [4.727, 6.617, 19.583], [10.076, 2.489, 17.984], [0.331, 5.115, 15.462], [7.977, 4.558, 18.687], [8.072, 6.636, 22.523], [10.095, 6.58, 16.859], [0.108, 9.105, 15.374], [1.076, 4.107, 22.333], [2.965, 6.82, 17.018], [6.568, 5.267, 20.757], [1.827, 8.141, 16.131], [0.93, 4.459, 20.171], [3.18, 3.202, 17.425], [2.824, 1.706, 24.341], [2.822, 4.146, 24.292], [9.522, 5.333, 20.7], [8.052, 3.469, 20.327], [9.818, 1.707, 24.34], [2.824, 6.957, 24.341], [9.999, 2.912, 20.08], [4.72, 8.946, 18.277], [4.832, 6.901, 17.53], [6.067, 2.871, 20.009], [6.322, 9.397, 24.288], [8.073, 1.389, 22.515], [4.572, 6.635, 22.522], [0.953, 8.493, 17.976], [9.82, 0.271, 22.814], [4.654, 1.321, 19.664], [6.321, 6.954, 24.34], [9.822, 6.957, 24.339], [4.578, 9.36, 22.328], [4.57, 4.108, 22.332], [2.822, 0.271, 22.813], [2.735, 8.231, 20.394], [9.777, 0.012, 20.492], [1.071, 1.384, 22.53], [4.644, 4.628, 20.123], [4.574, 8.105, 23.913], [3.159, 9.519, 15.735], [2.823, 9.398, 24.282], [8.072, 2.855, 23.909], [4.693, 8.484, 20.309], [6.018, 0.068, 20.641], [8.072, 4.113, 22.327], [6.327, 1.704, 24.338], [8.072, 8.105, 23.914], [9.821, 4.148, 24.284], [6.325, 0.268, 22.812], [8.463, 9.298, 17.116], [5.526, 7.469, 15.73], [4.61, 0.127, 16.699], [7.829, 6.471, 19.652], [0.931, 6.024, 18.998], [1.072, 2.856, 23.917], [6.815, 8.13, 20.192], [2.823, 5.518, 22.818], [9.817, 9.398, 24.286], [2.788, 5.146, 20.76], [10.367, 0.702, 17.01], [9.353, 6.071, 14.427], [5.95, 0.809, 18.105], [4.129, 7.685, 13.576], [1.342, 3.294, 18.498], [9.399, 7.764, 19.279], [6.693, 3.988, 13.3], [7.346, 0.911, 12.88], [6.698, 3.243, 17.119], [9.677, 3.654, 16.489], [7.718, 6.973, 15.689], [1.343, 9.727, 19.927], [4.584, 2.24, 16.272], [1.83, 5.143, 11.941], [3.119, 0.358, 20.676], [7.001, 6.812, 17.853], [7.848, 10.012, 19.359], [3.232, 1.011, 17.993], [0.147, 7.737, 12.818], [1.195, 1.608, 14.647], [3.61, 3.016, 19.512]]}, "run_times": ["melt and quench of 2 cells with the learned potential PET-MAD, 64 runs (164 atoms): 2,105 to 6,146 s each on 4 vCPUs (AMD EPYC, Intel Xeon).", "r²SCAN relaxation, 128 runs (164 atoms): 163 to 2,644 s each on 16 vCPUs (AMD EPYC, Intel Xeon).", "HSE06 single point, 4 runs (164 atoms): 470 to 730 s each on 16 vCPUs (AMD EPYC, Intel Xeon)."]}